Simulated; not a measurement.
{"formula": "LiVSi2O6", "space_group": "P2_1/c", "property": "orbital make-up of the electronic states", "method": {"name": "r²SCAN+U (U = 1 eV on V), with Löwdin's projections of the states", "program": "our DFT code", "known_error": "In our tests on eleven compounds of Cr to Ni, VASP's U, which acts on other orbitals than our DFT code's, gave the d states 1 to 9 points more of the valence edge, in one made the lowest empty state another band's, and moved the d states' centre up by up to 0.4 eV and the anion's p down by up to 0.6 in the five where those were compared, while another choice of orbitals often changes a share by 10 to 60% of itself."}, "notes": ["Our DFT code projects the states on free atoms' orbitals, made orthogonal by Löwdin's method, and our own script averages over energy, so counts and shares are approximate.", "A shell's centre is the mean energy of the middle 80% of its filled states, over all its element's atoms, and its marks are the means around their 10% and 90% points. Its count includes its share of the bonds, so a formally empty shell has one too.", "What a shell has below the lowest energy that is counted, as in the 2s bands of N, O and F, is left out, so its count can be short.", "Energies are from the valence-band top, and states are counted down to −12 eV. A shell may have gaps between its marks, so its centre is a mean and needn't be a level. Weight in a distant band can pull a mark far out, and the centre too.", "The U lowers the filled states of the shell that it acts on and raises the empty ones, so these figures depend on its size.", "The shares of the highest filled and the lowest empty state are means over any states that are degenerate with them. Those within 0.3 eV can differ, since a flatter band nearby can outweigh that state.", "The rest of the states lies in shells that aren't named, such as most elements' outer s, or in no orbital, as between the atoms. Most metals' empty p shells aren't projected on, so their neighbours' counts and shares take in part of that weight.", "The remaining notes are on the crystal's structure and ground state.", "In our tests on oxides, the gap in r²SCAN with a U missed measured ones by 0.5 eV on average, and was about as often too wide as too narrow.", "r²SCAN+U can choose the wrong magnetic order, or give one to a crystal that really has none."], "caution": "The crystal's structure or ground state is in some doubt; see the notes after the results.", "structure": {"cell": {"a": 9.31, "b": 8.609, "c": 5.281, "beta": 103.14}, "sites": [["Li", "4e", 0.2489, 0.0085, 0.0153], ["V", "4e", 0.2503, 0.6556, 0.018], ["Si", "4e", 0.0491, 0.16, 0.2652], ["Si", "4e", 0.4505, 0.1602, 0.7058], ["O", "4e", 0.1089, 0.2308, 0.0204], ["O", "4e", 0.1202, 0.5095, 0.8058], ["O", "4e", 0.1309, 0.6649, 0.3053], ["O", "4e", 0.369, 0.6632, 0.7268], ["O", "4e", 0.3736, 0.5037, 0.2341], ["O", "4e", 0.3954, 0.2215, 0.4068]], "relaxed_in": "r²SCAN+U (U = 1 eV on V)", "starting_structure": "a measured one from the Crystallography Open Database"}, "values": {"filled_shells": {"V 3d": {"electrons_per_atom": 3.1, "centre_eV": -2.15, "lower_mark_eV": -6.2, "upper_mark_eV": -0.1}, "Si 3p": {"electrons_per_atom": 0.9, "centre_eV": -6.28, "lower_mark_eV": -8.4, "upper_mark_eV": -3.7}, "O 2p": {"electrons_per_atom": 5.2, "centre_eV": -4.47, "lower_mark_eV": -7.6, "upper_mark_eV": -2.5}}, "shares_within_0.3_eV_of_the_valence_band_top_percent": {"V 3d": 78, "O 2p": 19, "Si 3p": 1, "the rest": 2}, "shares_within_0.3_eV_of_the_conduction_band_bottom_percent": {"V 3d": 86, "O 2p": 11, "Si 3p": 1, "the rest": 2}, "shares_of_the_highest_filled_state_percent": {"V 3d": 76, "O 2p": 21, "Si 3p": 1, "the rest": 1}, "shares_of_the_lowest_empty_state_percent": {"V 3d": 86, "O 2p": 10, "Si 3p": 1, "the rest": 3}}, "ground_state": {"method": "r²SCAN+U", "program": "our DFT code", "energy_above_hull_meV_per_atom": 0, "magnetic_order": "antiferromagnetic"}, "notes_on_the_results": {"notes": ["The remaining notes are on the crystal's structure and ground state.", "The electrons with a U may settle in several states, and this is the lowest that a search found in this cell."]}, "run_times": {"this_property": ["Our DFT code, r²SCAN+U single point with density of states (40 atoms, 45 k-points, 462-point k-mesh for the density of states, spin-polarised): 11 min on 16 vCPUs (Intel Xeon)."]}}